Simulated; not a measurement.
{"formula": "SrZnS2", "space_group": "Pnma", "property": "relaxed structure and formation energy", "method": {"name": "r²SCAN", "program": "dft", "known_error": "On compounds other than oxides and halides in our tests, it missed measured formation enthalpies by 0.06 eV per atom and volumes by 1.6% on average. Its competing phases and elements may have used any of our builds. Put on one zero, their energies agreed within 0.13 meV per atom in nine of ten, but about one magnetic run in fifty ended in another state."}, "notes": ["A learned potential took the relaxation's first steps, and DFT finished it. No distortion of lower symmetry was looked for, except any that an order of spins or orbitals brings, so the crystal may be unstable against one.", "The hull is built from a list of measured and predicted phases of these elements, in the same method. Most of those were relaxed by a learned potential and then loosely by DFT, which in a few left the potential's cell as it was.", "A label such as S1 counts that element's sites, in the structure's order.", "Our list of phases has no other structure of this formula, so none was compared.", "The gap in r²SCAN is typically 20 to 30% too narrow, by our tests."], "values": {"formation_energy_eV_per_atom": -1.641, "energy_above_hull_meV_per_atom": 82, "cohesive_energy_eV_per_atom": 3.93, "band_gap_eV": 3.11, "gap_is_direct": true, "least_direct_gap_eV": 3.11, "density_g_per_cm3": 3.8, "volume_Å3_per_atom": 23.71, "magnetic_order": "none", "dimensions_of_bonding": 3, "is_polar": false, "nearest_neighbours_Å": {"Zn–S": 2.24, "Sr–S": 2.95}, "neighbours": {"Sr": "7 S (6 at 2.95 to 3.12 and 1 at 3.50 Å)", "Zn": "4 S (1 at 2.24, 1 at 2.39 and 2 at 2.44 Å) [ZnS₄ tetrahedron, angles 100 to 127°]", "S1": "3 Zn (1 at 2.39 and 2 at 2.44 Å) and 3 Sr (2 at 3.12 and 1 at 3.50 Å)", "S2": "1 Zn at 2.24 Å and 4 Sr (2 at 2.95 and 2 at 3.01 Å)"}, "shortest_distances_of_other_pairs_Å": {"Zn–Zn": 3.12, "Sr–Zn": 3.85, "Sr–Sr": 3.91}, "lowest_mixture_of_other_formulas": [{"formula": "SrS", "space_group": "Fm-3m", "share_of_atoms": 0.5, "formation_energy_eV_per_atom": -2.464, "structure_is_from": "the Materials Project"}, {"formula": "ZnS", "space_group": "F-43m", "share_of_atoms": 0.5, "formation_energy_eV_per_atom": -0.982, "structure_is_from": "the Materials Project"}], "energy_above_that_mixture_meV_per_atom": 82}, "structure": {"cell": {"a": 6.774, "b": 3.914, "c": 14.309}, "sites": [["Sr", "4c", 0.0612, 0.25, 0.161], ["Zn", "4c", 0.3823, 0.25, 0.9362], ["S", "4c", 0.2259, 0.25, 0.5247], ["S", "4c", 0.2493, 0.25, 0.7932]], "relaxed_in": "r²SCAN", "before_relaxation": {"source": "a calculated one from the Alexandria database", "space_group": "Pnma", "cell": {"a": 6.829, "b": 3.938, "c": 14.425}, "sites": [["Sr", "4c", 0.0669, 0.25, 0.1626], ["Zn", "4c", 0.3794, 0.25, 0.9361], ["S", "4c", 0.2239, 0.25, 0.5264], ["S", "4c", 0.2428, 0.25, 0.7932]]}}, "notes_on_the_results": {"notes": ["Through its 7 S, Sr shares faces with 2 Sr, edges with 4 Sr and 3 Zn, and corners with 4 Sr and 7 Zn. Through its 4 S, Zn shares edges with 3 Sr and 2 Zn, and corners with 7 Sr and 2 Zn (Zn–S–Zn 106°).", "The formation energy is relative to fcc Sr (ferromagnetic in r²SCAN, unlike the real metal; the moments lower that metal by about 8 meV per Sr atom), hcp Zn and orthorhombic S₈.", "No moments survive from a start with parallel spins.", "The band gap is direct, at Γ."]}, "run_times": {"relaxation_and_ground_state": ["The learned potential PET-MAD, first guess at the structure, which DFT may not use (16 atoms): 15 s on 4 vCPUs (Intel Xeon).", "r²SCAN single point, 2 runs (16 atoms): 17 s (112 k-points) and 21 s (24 k-points, spin-polarised) on 4 vCPUs (AMD EPYC).", "r²SCAN relaxation (16 atoms, 24 k-points, 5 steps): 18 s on 4 vCPUs (AMD EPYC).", "r²SCAN single point with band energies (16 atoms, 24 k-points, bands at 76 k-points): 13 s on 16 vCPUs (AMD EPYC).", "r²SCAN single point with band energies (16 atoms, 24 k-points, bands at 15 k-points): 16 s on 4 vCPUs (AMD EPYC).", "Together these used 9.3 vCPU-minutes."]}}